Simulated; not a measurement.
{"subject": "A step of wet etching: the Si–C bond of Si(CH₂SiH₃)₂(OH)–CH₂SiH₃, attacked in water by OH⁻, with 3 further water molecules", "context": "The cluster is a free molecule that stands for one site of SiC or SiCO, with no lattice to hold it. The etchant is met in TMAH, KOH and ammonia baths. Clusters and etchants are crossed systematically, so this needn't be a workable etch, and one step's rate isn't a film's etch rate.", "cluster_smiles": "O[Si:1](C[SiH3])(C[SiH3])[CH2:2][SiH3]", "etchant_smiles": "[OH-:3]", "numbered_atoms": "1 is the centre, 2 leaves it, and 3 or an atom like it attacks. Protons on N, O, S and halogens are free to move, so the names are of the starting forms.", "total_charge": -1, "method": {"search": "A learned potential (OrbMol-v2), with a correction for the solvent that we fitted to DFT, searched at random for the complexes, intermediates and saddles, with protons passing directly or by way of the other molecules. It kept only paths on which the named etchant breaks the named bond, though a water may bind the centre too, and which leave the cluster's other bonds whole. So an attack by another of the molecules, on another bond or on a capping group may be faster. Most of that search ran on a quicker network that we taught to copy the potential, which then refined the lowest. All structures are closed shells, so no path by way of radicals, or of the solid's own electrons and holes, was searched.", "structures_and_vibrations": "B3LYP-D4 in PySCF, in a C-PCM continuum of water with SMD's radii (but at least 2 Å for metals), then converged the lowest candidates, followed each saddle downhill to both its ends by relaxations in short steps, and gave the vibrations, by differences of its forces. Its basis is def2-SVP on H to F, and def2-TZVP on heavier atoms without the main groups' f functions, with diffuse functions on N, chalcogens and halogens. Every structure, vibration and energy here is from DFT or beyond. ", "energies": "Final energies are single points by PySCF, in the def2-TZVPD basis with density fitting, in SMD's continuum of water at 25 °C, with SMD18's radii for Br and I and at least 2 Å for each metal. Elements past Kr have def2's scalar-relativistic core potentials, and there is no other relativity, no spin–orbit coupling and no counterpoise correction. The second continuum is C-PCM, with 1.2 times the van der Waals radii (1.32 Å for H, and at least 2.4 Å for metals) and no surface tensions. The values in a vacuum are on the same structures. There most ions with two or more negative charges don't bind their last electrons, which only the basis holds in. CCSD(T) is a composite estimate of its basis limit in a vacuum, with ωB97M-V's solvation energy added: Hartree–Fock in quadruple zeta, MP2's correlation extrapolated from triple and quadruple zeta (both by PySCF), and Psi4's DLPNO-CCSD(T) less its local MP2 in triple zeta, with its normal cut-offs, but for a tight one on pairs and looser ones on triples. The bases are jun-cc-pV(n+d)Z for H, B to F and Al to Cl, cc-pwCVnZ for the d block, and aug-cc-pwCVnZ less its highest diffuse shell for the heavier p block, with core potentials from Cu on. The d block's outer cores and the heavier p block's d shells are correlated, and other cores are frozen. On 14 small reactions of ours, the local approximation was 0.014 eV (0.6% of their mean size) from canonical CCSD(T) on average, and at most 0.04 eV (3%), and bound every complex a little too weakly.", "charges_and_bond_orders": "Charges, Wiberg's bond orders (both in intrinsic atomic orbitals) and frontier levels are ωB97M-V's in SMD. Atoms are numbered by their lines in that point's own structure, and angles are in degrees.", "free_energies": "A free energy adds to each method's energy the zero-point and thermal terms of a rigid rotor and harmonic oscillator, with Grimme's free-rotor entropy for soft modes, at 1 mol/L. Each state is the lowest arrangement that was found for it, with no symmetry number or entropy of conformers, so values are for one bond. Changes of conformer and of hydrogen bonds, the moves of protons away from an intermediate's centre or within the reactants' and products' complexes, and a metal's uptake of water are all taken to be fast.", "barriers_and_rates": "The barrier is the largest rise in free energy along the path, from the separate reactants, their complex, or any intermediate that is reached before that rise's top. B3LYP-D4, with estimated thermal terms, judges which minima off the path are so reached. But where such a minimum seemed deep enough to raise the barrier, and its way in lay within about 30 kJ/mol of that top, ωB97M-V at 25 °C settles it for all methods. Every method's barrier is along the path that is lowest by ωB97M-V, which needn't be its own lowest. Rates are Eyring's, with no tunnelling or recrossing. The continuum is that of pure water at 25 °C at every temperature, which is a rough stand-in for a hot or concentrated bath, and its own entropy is counted in the energy. Bringing molecules together costs a gas's entropy here, so a barrier from the separate reactants probably grows too fast with temperature, by roughly 15 kJ/mol in 100 K, and these rates give no reliable activation energy."}, "known_errors": "These calculations missed their check against measurements, in every method. On 31 measured rates of molecules in water, ωB97M-V's barriers are 13 kJ/mol (17%) off on average, which is over a hundredfold in rate. It orders 49 of 53 clearly different pairs of molecules' rates rightly, but its differences are about as far off as the measured ones are large. Against 19 etch rates of Si, Ge and their compounds, each taken as one site's barrier, it's 27 kJ/mol (30%) off, and orders only 16 of 21 clear pairs rightly, so it doesn't predict selectivities. Its 22 activation energies are 30 kJ/mol (51%) too low on average. No molecule tested an oxidation, fluoride's attack on Si, or any bond of Si or Ge but Si–O, and nothing tested HfO₂, ZrO₂, a low-k film or any III–V compound but AlN. Water's own path also runs in such a bath, so a barrier above water's doesn't mean that this etchant slows the step. In our own tests, three new searches in place of the one, with an earlier and less thorough way of following them up, moved 102 barriers by 4 kJ/mol (6%) on average, 13 of them by over 10, and by at most 26. Converging and vibrating the structures again in a triple-zeta basis on every atom moved 21 smaller cases' barriers by 1.2 kJ/mol (1.4%) on average, and by at most 4. The forces leave out the grid's response. Adding it, on a finer grid, moved 34 structures' free energies by 0.3 kJ/mol on average (0.4% of a typical barrier), and by at most 3.", "separate_reactants": {"about": "The zero of every level is the cluster alone at 1 mol/L, and the etchant together with its waters at 1 mol/L, each in the continuum.", "cluster": {"centre": "Si2", "centre's_charge": 1.58, "centre's_neighbours": [{"atoms": "Si2–C7", "group": "CH₂(Si), which leaves", "length_ang": 1.87, "bond_order": 0.8, "charge": -1.1}, {"atoms": "Si2–O1", "group": "OH", "length_ang": 1.674, "bond_order": 0.75, "charge": -0.9, "hydrogen_bonds_accepted": 0, "angle_from_the_leaving_atom": 110}, {"atoms": "Si2–C3", "group": "CH₂(Si)", "length_ang": 1.864, "bond_order": 0.82, "charge": -1.09, "angle_from_the_leaving_atom": 111}, {"atoms": "Si2–C5", "group": "CH₂(Si)", "length_ang": 1.869, "bond_order": 0.8, "charge": -1.11, "angle_from_the_leaving_atom": 110}], "highest_filled_eV": -10.087, "lowest_empty_eV": 0.95}, "etchant_with_its_waters": {"molecules": "OH⁻ + 3 H₂O", "highest_filled_eV": -9.85}}, "mechanism": "associative: the centre takes a new group, and the bond breaks afterwards", "lowest_path_found": [{"point": "the reactants' complex", "molecules": "Si₄C₃H₁₅O⁻ + 4 H₂O", "free_energy_at_25_C_kJ_per_mol": {"ωB97M-V": -3.2, "PBE0-D3(BJ)": -3.1, "r²SCAN-D4": -8.0, "LC-ωPBE-D3(BJ)": 1.5, "ωB97M-V in C-PCM": -4.3}, "energy_without_thermal_terms_by_ωB97M-V_kJ_per_mol": -71.8, "centre": "Si2", "centre's_charge": 1.55, "centre's_neighbours": [{"atoms": "Si2–C7", "group": "CH₂(Si), which leaves", "length_ang": 1.885, "bond_order": 0.77, "charge": -1.1}, {"atoms": "Si2–O1", "group": "O", "length_ang": 1.623, "bond_order": 0.88, "charge": -1.01, "hydrogen_bonds_accepted": 3, "angle_from_the_leaving_atom": 111}, {"atoms": "Si2–C3", "group": "CH₂(Si)", "length_ang": 1.885, "bond_order": 0.77, "charge": -1.1, "angle_from_the_leaving_atom": 108}, {"atoms": "Si2–C5", "group": "CH₂(Si)", "length_ang": 1.886, "bond_order": 0.77, "charge": -1.1, "angle_from_the_leaving_atom": 108}]}, {"point": "saddle 1", "what": "Between the two ends of its descents, Si2–O11 forms.", "unstable_mode_per_cm": "130i", "that_mode_mostly_changes": ["Si2–O11"], "free_energy_at_25_C_kJ_per_mol": {"ωB97M-V": 65.0, "PBE0-D3(BJ)": 71.6, "r²SCAN-D4": 64.4, "LC-ωPBE-D3(BJ)": 74.7, "ωB97M-V in C-PCM": 65.6}, "energy_without_thermal_terms_by_ωB97M-V_kJ_per_mol": -9.9, "centre": "Si2", "centre's_charge": 1.53, "centre's_neighbours": [{"atoms": "Si2–C7", "group": "CH₂(Si), which leaves", "length_ang": 1.883, "bond_order": 0.8, "charge": -1.07}, {"atoms": "Si2–O1", "group": "OH", "length_ang": 1.736, "bond_order": 0.62, "charge": -0.95, "hydrogen_bonds_accepted": 0, "angle_from_the_leaving_atom": 100}, {"atoms": "Si2–C3", "group": "CH₂(Si)", "length_ang": 1.888, "bond_order": 0.8, "charge": -1.07, "angle_from_the_leaving_atom": 117}, {"atoms": "Si2–C5", "group": "CH₂(Si)", "length_ang": 1.881, "bond_order": 0.81, "charge": -1.07, "angle_from_the_leaving_atom": 119}, {"atoms": "Si2–O11", "group": "OH", "length_ang": 2.458, "bond_order": 0.17, "charge": -0.89, "hydrogen_bonds_accepted": 2, "angle_from_the_leaving_atom": 81}]}, {"point": "intermediate 1", "what": "an adduct", "molecules": "Si₄C₃H₁₇O₂⁻ + 3 H₂O", "free_energy_at_25_C_kJ_per_mol": {"ωB97M-V": 46.6, "PBE0-D3(BJ)": 55.3, "r²SCAN-D4": 51.1, "LC-ωPBE-D3(BJ)": 54.8, "ωB97M-V in C-PCM": 50.7}, "energy_without_thermal_terms_by_ωB97M-V_kJ_per_mol": -27.5, "centre": "Si2", "centre's_charge": 1.5, "centre's_neighbours": [{"atoms": "Si2–C7", "group": "CH₂(Si), which leaves", "length_ang": 1.909, "bond_order": 0.77, "charge": -1.06}, {"atoms": "Si2–O1", "group": "OH", "length_ang": 1.852, "bond_order": 0.48, "charge": -0.91, "hydrogen_bonds_accepted": 1, "angle_from_the_leaving_atom": 93}, {"atoms": "Si2–C3", "group": "CH₂(Si)", "length_ang": 1.905, "bond_order": 0.78, "charge": -1.06, "angle_from_the_leaving_atom": 120}, {"atoms": "Si2–C5", "group": "CH₂(Si)", "length_ang": 1.905, "bond_order": 0.78, "charge": -1.06, "angle_from_the_leaving_atom": 118}, {"atoms": "Si2–O9", "group": "OH", "length_ang": 1.903, "bond_order": 0.43, "charge": -0.85, "hydrogen_bonds_accepted": 2, "angle_from_the_leaving_atom": 90}]}, {"point": "saddle 2", "what": "Between the two ends of its descents, Si2–C7 breaks and H29 moves from O9 to C7.", "unstable_mode_per_cm": "246i", "that_mode_mostly_changes": ["C7–H29", "Si2–C7"], "free_energy_at_25_C_kJ_per_mol": {"ωB97M-V": 115.3, "PBE0-D3(BJ)": 122.9, "r²SCAN-D4": 116.6, "LC-ωPBE-D3(BJ)": 134.2, "ωB97M-V in C-PCM": 109.9}, "energy_without_thermal_terms_by_ωB97M-V_kJ_per_mol": 47.0, "centre": "Si2", "centre's_charge": 1.64, "centre's_neighbours": [{"atoms": "Si2–C7", "group": "CH₂(Si), which leaves", "length_ang": 2.655, "bond_order": 0.22, "charge": -1.2}, {"atoms": "Si2–O1", "group": "OH", "length_ang": 1.705, "bond_order": 0.68, "charge": -0.96, "hydrogen_bonds_accepted": 0, "angle_from_the_leaving_atom": 173}, {"atoms": "Si2–C3", "group": "CH₂(Si)", "length_ang": 1.881, "bond_order": 0.77, "charge": -1.09, "angle_from_the_leaving_atom": 83}, {"atoms": "Si2–C5", "group": "CH₂(Si)", "length_ang": 1.876, "bond_order": 0.79, "charge": -1.08, "angle_from_the_leaving_atom": 85}, {"atoms": "Si2–O9", "group": "OH", "length_ang": 1.705, "bond_order": 0.66, "charge": -0.85, "hydrogen_bonds_accepted": 2, "angle_from_the_leaving_atom": 76}], "other_changing_bonds": [{"atoms": "C7–H29", "length_ang": 2.017, "bond_order": 0.07}]}, {"point": "the products' complex", "molecules": "Si₃C₂H₁₁O₂⁻ + SiCH₆ + 3 H₂O", "free_energy_at_25_C_kJ_per_mol": {"ωB97M-V": -82.0, "PBE0-D3(BJ)": -72.7, "r²SCAN-D4": -87.4, "LC-ωPBE-D3(BJ)": -69.1, "ωB97M-V in C-PCM": -80.9}, "energy_without_thermal_terms_by_ωB97M-V_kJ_per_mol": -149.4, "centre": "Si2", "centre's_charge": 1.68, "centre's_neighbours": [{"atoms": "Si2–C7", "group": "CH₃(Si), which leaves", "length_ang": 4.286, "bond_order": 0, "charge": -0.88}, {"atoms": "Si2–O1", "group": "O", "length_ang": 1.606, "bond_order": 0.94, "charge": -1.07, "hydrogen_bonds_accepted": 2}, {"atoms": "Si2–C3", "group": "CH₂(Si)", "length_ang": 1.885, "bond_order": 0.73, "charge": -1.12}, {"atoms": "Si2–C5", "group": "CH₂(Si)", "length_ang": 1.878, "bond_order": 0.75, "charge": -1.11}, {"atoms": "Si2–O9", "group": "OH", "length_ang": 1.677, "bond_order": 0.71, "charge": -0.95, "hydrogen_bonds_accepted": 0}]}], "barrier": {"at_25_C_kJ_per_mol": {"ωB97M-V": 118.5, "PBE0-D3(BJ)": 125.9, "r²SCAN-D4": 124.5, "LC-ωPBE-D3(BJ)": 134.2, "ωB97M-V in C-PCM": 114.1}, "range_over_the_methods_kJ_per_mol": 20.1, "that_range_as_percent_of_ωB97M-V's_barrier": 17, "by_ωB97M-V_it_runs": "from the reactants' complex to saddle 2", "its_parts_by_ωB97M-V_kJ_per_mol": {"energy_in_a_vacuum": 89.2, "the_continuum": 29.5, "zero_point_energy": -1.9, "thermal_enthalpy": -1.7, "minus_T_times_entropy": 3.3}, "the_same_rise_by_the_structures'_B3LYP-D4_kJ_per_mol": 144.7}, "rates": [{"celsius": 25, "barrier_by_ωB97M-V_kJ_per_mol": 118.5, "log10_of_the_rate_per_second_with_1_mol_per_L_of_etchant": {"ωB97M-V": -8.0, "PBE0-D3(BJ)": -9.3, "r²SCAN-D4": -9.0, "LC-ωPBE-D3(BJ)": -10.7, "ωB97M-V in C-PCM": -7.2}, "log10_of_the_dilute_rate_constant_from_the_separate_reactants_by_ωB97M-V_L_per_mol_s": -7.4}, {"celsius": 80, "barrier_by_ωB97M-V_kJ_per_mol": 126.0, "log10_of_the_rate_per_second_with_1_mol_per_L_of_etchant": {"ωB97M-V": -5.8, "PBE0-D3(BJ)": -6.9, "r²SCAN-D4": -6.0, "LC-ωPBE-D3(BJ)": -8.6, "ωB97M-V in C-PCM": -5.0}}], "net_reaction": {"about": "That bond's reaction with the neutral reagent, between separate molecules in the continuum with no explicit water, each at 1 mol/L but for water, which is pure. Against eight measured equilibria, ωB97M-V's net reactions are 28 kJ/mol (109%) too favourable for the four in which HF replaces a borate's OH, and 6 (47%) off on average for the rest.", "smiles": "O + O[Si](C[SiH3])(C[SiH3])C[SiH3] >> C[SiH3] + O[Si](O)(C[SiH3])C[SiH3]", "free_energy_at_25_C_kJ_per_mol": {"ωB97M-V": -98.0, "PBE0-D3(BJ)": -89.2, "r²SCAN-D4": -102.1, "LC-ωPBE-D3(BJ)": -88.0, "CCSD(T)": -96.6, "ωB97M-V in C-PCM": -104.8}, "energy_without_thermal_terms_by_ωB97M-V_kJ_per_mol": -82.4}, "starts_in_the_search": 8449, "series": ["Si(OH)–CH₂SiH₃, with OH or CH₂SiH₃ on the centre, in which what changes is the number of CH₂SiH₃ groups on the centre", "Si(CH₂SiH₃)₂(OH)–CH₂SiH₃ with each etchant"], "structures_ang": {"the separate cluster": ["O -0.189 2.246 0.253", "Si -0.219 0.607 -0.087", "C 0.137 0.495 -1.913", "Si 1.801 1.100 -2.511", "C 1.088 -0.270 0.922", "Si 1.288 -2.107 0.639", "C -1.911 -0.087 0.301", "Si -2.446 -0.092 2.092", "H -0.343 2.523 1.168", "H 0.032 -0.563 -2.215", "H -0.650 1.054 -2.450", "H 1.996 2.541 -2.203", "H 2.907 0.342 -1.869", "H 1.934 0.930 -3.983", "H 0.870 -0.115 1.994", "H 2.064 0.210 0.727", "H 0.027 -2.834 0.941", "H 1.649 -2.390 -0.776", "H 2.359 -2.673 1.503", "H -1.952 -1.128 -0.069", "H -2.654 0.486 -0.283", "H -3.862 -0.523 2.236", "H -1.604 -1.017 2.895", "H -2.323 1.266 2.688"], "the reactants' complex": ["O -0.013 -0.704 -0.007", "Si -0.291 0.886 -0.167", "C -2.141 1.246 -0.191", "Si -3.140 0.479 1.183", "C 0.475 1.853 1.260", "Si 2.236 1.410 1.680", "C 0.459 1.542 -1.767", "Si -0.007 0.650 -3.335", "O -0.148 -1.849 2.332", "O -1.539 -2.402 -1.321", "O 2.232 -3.186 1.680", "O 2.259 -1.761 -0.739", "H -0.136 -1.386 1.430", "H -2.290 2.341 -0.164", "H -2.563 0.891 -1.148", "H -3.151 -1.004 1.093", "H -4.561 0.929 1.149", "H -2.604 0.843 2.523", "H -0.134 1.702 2.170", "H 0.428 2.930 1.020", "H 2.841 2.383 2.632", "H 3.104 1.393 0.470", "H 2.326 0.068 2.310", "H 0.180 2.605 -1.877", "H 1.560 1.510 -1.679", "H 0.577 1.308 -4.538", "H 0.473 -0.757 -3.334", "H -1.482 0.618 -3.533", "H -0.942 -2.403 2.318", "H -1.108 -2.516 -2.180", "H -0.958 -1.740 -0.833", "H 2.361 -2.728 0.819", "H 1.390 -2.795 2.008", "H 2.914 -1.049 -0.781", "H 1.391 -1.305 -0.483"], "saddle 1": ["O -0.989 2.106 -1.560", "Si -0.135 0.876 -0.682", "C 1.034 1.971 0.317", "Si 0.256 2.834 1.776", "C 0.539 -0.006 -2.201", "Si 2.287 0.434 -2.671", "C -1.573 0.096 0.251", "Si -2.761 -0.897 -0.787", "O 0.729 -0.958 2.978", "O 0.201 -3.251 -0.107", "O 1.091 -0.928 0.452", "O -0.928 -3.161 2.452", "H -1.469 2.744 -1.014", "H 1.912 1.419 0.683", "H 1.396 2.765 -0.360", "H -0.157 1.875 2.836", "H 1.191 3.808 2.404", "H -0.962 3.587 1.368", "H -0.108 0.246 -3.059", "H 0.498 -1.096 -2.061", "H 3.253 0.075 -1.598", "H 2.718 -0.277 -3.907", "H 2.431 1.892 -2.932", "H -2.166 0.919 0.689", "H -1.229 -0.536 1.080", "H -2.095 -2.045 -1.461", "H -3.864 -1.462 0.040", "H -3.388 -0.071 -1.852", "H 0.271 -0.134 3.202", "H 0.581 -2.302 0.068", "H -0.470 -3.129 -0.796", "H 2.024 -0.836 0.214", "H 0.908 -0.896 1.960", "H -0.416 -2.374 2.749", "H -0.610 -3.289 1.529"], "intermediate 1": ["O 0.137 -2.051 -0.304", "Si 0.026 -0.223 -0.029", "C 1.682 -0.334 0.907", "Si 3.187 -0.338 -0.187", "C -0.047 0.104 -1.905", "Si -1.697 -0.250 -2.691", "C -1.616 -0.380 0.931", "Si -1.426 -0.349 2.781", "O -0.002 1.662 0.231", "O -2.104 3.103 -0.572", "O 0.480 -3.785 1.675", "O 1.633 3.348 -1.035", "H -0.612 -2.398 -0.810", "H 1.798 0.500 1.618", "H 1.718 -1.271 1.486", "H 3.194 -1.493 -1.125", "H 3.288 0.895 -1.015", "H 4.448 -0.419 0.605", "H 0.683 -0.552 -2.408", "H 0.219 1.144 -2.149", "H -1.661 -0.097 -4.173", "H -2.765 0.659 -2.192", "H -2.147 -1.642 -2.410", "H -2.281 0.459 0.669", "H -2.140 -1.315 0.672", "H -2.738 -0.391 3.488", "H -0.632 -1.503 3.284", "H -0.731 0.889 3.235", "H 0.081 1.897 1.166", "H -1.335 2.531 -0.284", "H -2.688 2.498 -1.053", "H 0.345 -3.108 0.946", "H 0.226 -3.317 2.484", "H 1.047 2.682 -0.571", "H 2.429 2.846 -1.265"], "saddle 2": ["O 2.018 -0.158 -0.671", "Si 0.549 0.263 0.084", "C 0.618 -0.761 1.660", "Si -0.088 -2.486 1.575", "C 0.864 2.109 0.211", "Si 1.554 2.686 1.844", "C -1.880 0.864 0.972", "Si -3.038 1.931 0.065", "O -0.484 -0.299 -1.150", "O 0.027 0.833 -3.621", "O 2.340 -2.788 -1.678", "O -0.316 -2.716 -2.377", "H 2.130 -1.090 -0.954", "H 1.677 -0.862 1.960", "H 0.092 -0.242 2.475", "H 0.719 -3.364 0.688", "H -1.486 -2.505 1.071", "H -0.097 -3.122 2.922", "H 1.601 2.379 -0.565", "H -0.053 2.683 0.014", "H 0.599 2.461 2.962", "H 1.864 4.143 1.817", "H 2.815 1.973 2.184", "H -1.415 1.414 1.807", "H -2.377 -0.033 1.386", "H -4.222 2.564 0.761", "H -3.676 1.208 -1.086", "H -2.344 3.111 -0.546", "H -1.351 -0.043 -0.751", "H -0.163 0.434 -2.739", "H 0.994 0.884 -3.656", "H 1.393 -2.875 -1.948", "H 2.435 -3.390 -0.925", "H -0.847 -3.356 -1.880", "H -0.451 -1.852 -1.913"], "the products' complex": ["O -0.216 -0.813 0.710", "Si -0.948 -0.815 -0.720", "C -1.198 -2.572 -1.355", "Si 0.314 -3.660 -1.434", "C -2.615 0.049 -0.682", "Si -2.623 1.877 -0.307", "C 1.368 2.634 0.335", "Si 1.450 2.642 2.199", "O -0.077 0.021 -1.884", "O 2.334 -1.046 0.894", "O -1.382 -0.158 2.943", "O 2.673 -0.343 -1.695", "H 2.381 2.617 -0.097", "H -1.649 -2.530 -2.363", "H -1.934 -3.074 -0.699", "H 0.892 -3.895 -0.084", "H 0.005 -4.997 -2.014", "H 1.383 -3.060 -2.279", "H -3.114 -0.096 -1.658", "H -3.243 -0.459 0.072", "H -1.932 2.657 -1.368", "H -4.013 2.407 -0.215", "H -1.956 2.186 0.984", "H 0.846 3.530 -0.036", "H 0.827 1.745 -0.019", "H 0.093 2.670 2.806", "H 2.151 1.432 2.711", "H 2.194 3.832 2.699", "H 0.900 -0.112 -1.877", "H 2.629 -0.359 1.510", "H 1.314 -0.951 0.850", "H -0.944 -0.399 2.062", "H -1.456 0.807 2.919", "H 2.896 -1.157 -2.170", "H 2.648 -0.607 -0.736"]}, "run_times": ["search by a learned potential (OrbMol-v2) plus a model of solvation (35 atoms): 801 s on 32 vCPUs (AMD EPYC).", "convergence of saddles, with the descents to their ends, by B3LYP-D4 in C-PCM water, in PySCF, 5 runs (35 atoms): 994 to 2,565 s each on 16 vCPUs (AMD EPYC, Intel Xeon).", "relaxation of the lowest candidates by B3LYP-D4 in C-PCM water, in PySCF, 3 runs (35 atoms): 569 to 712 s each on 16 vCPUs (AMD EPYC, Intel Xeon).", "vibrations by B3LYP-D4 in C-PCM water, in PySCF, 5 runs (35 atoms): 776 to 1,297 s each on 32 vCPUs (AMD EPYC, Intel Xeon).", "def2-TZVPD single points in PySCF, in four functionals in SMD water, and in ωB97M-V also in C-PCM and a vacuum, 7 runs (35 atoms): 643 to 1,036 s each on 8 vCPUs (AMD EPYC, Intel Xeon).", "search by a learned potential (OrbMol-v2) plus a model of solvation, 3 runs (11 to 24 atoms): 43 to 298 s each on 16 vCPUs (AMD EPYC).", "relaxation of the lowest candidates by B3LYP-D4 in C-PCM water, in PySCF, 2 runs (19 to 24 atoms): 153 to 377 s each on 8 vCPUs (AMD EPYC).", "vibrations by B3LYP-D4 in C-PCM water, in PySCF, 2 runs (19 to 24 atoms): 228 to 740 s each on 16 vCPUs (AMD EPYC).", "relaxation of the lowest candidates by B3LYP-D4 in C-PCM water, in PySCF, 3 runs (3 to 11 atoms): 17 to 108 s each on 4 vCPUs (AMD EPYC, Intel Xeon).", "vibrations by B3LYP-D4 in C-PCM water, in PySCF, 3 runs (3 to 11 atoms): 7 to 101 s each on 4 vCPUs (AMD EPYC, Intel Xeon).", "search by a learned potential (OrbMol-v2) plus a model of solvation, 2 runs (3 to 8 atoms): 10 to 21 s each on 4 vCPUs (AMD EPYC, Intel Xeon).", "def2-TZVPD single points in PySCF, in four functionals in SMD water, and in ωB97M-V also in C-PCM and a vacuum, 5 runs (3 to 24 atoms): 18 to 448 s each on 4 vCPUs (AMD EPYC, Intel Xeon)."]}